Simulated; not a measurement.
{"formula": "Cu2ZnSnS4", "space_group": "P-42c", "property": "piezoelectric response", "method": {"name": "r²SCAN, from the Berry phases and stresses of strained cells, the Born charges and the vibrations at Γ, at 0 K", "program": "dft", "known_error": "In our tests of r²SCAN on three crystals like wurtzite, d₃₃ was 2 to 20% from the measured one, and a soft crystal's coefficients, or those whose electrons' and atoms' parts largely cancel, can be much further off."}, "notes": ["The coefficients are the independent ones of one domain, in Voigt's notation, with x along a and y in the plane of a and b. e is for a held strain, and d for a free crystal. Both change sign in the inverted crystal.", "The values leave out spin–orbit coupling.", "The remaining notes are on the crystal's structure and ground state.", "r²SCAN puts Cu's and Ag's filled d levels too high, so such a compound's gap is typically 0.6 to 1.1 eV too narrow, and can close."], "caution": "Some of these results are doubtful; see the notes after them.", "values": {"largest_longitudinal_e_C_per_m2": 0.2, "largest_longitudinal_d_pC_per_N": 2.3, "largest_shear_d_pC_per_N": 4.6, "size_of_hydrostatic_d_pC_per_N": 0.0, "largest_longitudinal_g_mV_m_per_N": 21.5, "largest_thickness_coupling_k2_percent": 0.3, "largest_shear_thickness_coupling_k2_percent": 0.7, "largest_clamped_film_e31f_C_per_m2": 0.2, "largest_harvesting_figure_GPa": 0.38, "e_C_per_m2": {"e14": 0.16, "e36": 0.2}, "d_pC_per_N": {"d14": 3.6, "d36": 4.6}, "elastic_constants_GPa": {"C11": 103, "C12": 64.4, "C13": 64.8, "C33": 104, "C44": 45.2, "C66": 44.4}}, "structure": {"cell": {"a": 5.414, "c": 10.822}, "sites": [["Cu", "2b", 0.5, 0, 0.25], ["Cu", "2e", 0, 0, 0], ["Zn", "2f", 0.5, 0.5, 0], ["Sn", "2d", 0, 0.5, 0.25], ["S", "8n", 0.235, 0.2571, 0.6209]], "relaxed_in": "r²SCAN", "starting_structure": "a calculated one from the Open Quantum Materials Database"}, "ground_state": {"method": "r²SCAN", "program": "dft", "energy_above_hull_meV_per_atom": 3, "magnetic_order": "none"}, "notes_on_the_results": {"notes": ["The longitudinal e is largest in size along (x, y, z) = (0.58, 0.58, 0.58), at +0.20 C/m². Of that, −0.67 comes from the electrons with the atoms held, and +0.87 from the atoms' shifts.", "A plate's most nearly longitudinal thickness vibration has a coupling k² of up to 0.3%, with the plate's normal along (x, y, z) = (0.58, 0.58, 0.57). Along it, the static permittivity with the cell held is 11.9, and the stiffness against stretching is 137 GPa. A shear thickness vibration's k² is up to 0.7%, with the normal along (x, y, z) = (0.71, 0.00, 0.70). Its motion is along (x, y, z) = (0.00, 1.00, 0.00), with an e of 0.18 C/m² in size and a stiffness at zero field of 44.8 GPa. The static permittivity along that normal is 12.0.", "In a film that its substrate holds in the plane, the transverse coefficient e₃₁,f, which is the charge on its faces for a stretch in the plane, is up to 0.20 C/m² in size, with the film's normal along c. With that normal, e₃₁,f is −0.20 C/m² for a stretch along (x, y, z) = (0.71, −0.71, 0.00), against +0.20 for one across that. Of the −0.20, +0.62 comes from the electrons with the atoms held, and −0.82 from the atoms' shifts, to which the vibration at 236 cm⁻¹ (73% S and 18% Cu, by kinetic energy) gives −0.58. The harvesting figure e₃₁,f²/ε is up to 0.38 GPa, with the normal along c, where the film's relative permittivity is 12.3.", "In size, the largest longitudinal d is 2.3 pC/N, along (x, y, z) = (0.58, 0.58, 0.58). The largest voltage coefficient g of a plate with electrodes on its faces, which is d over the free crystal's permittivity, both along its normal, is 21.5 mV m/N, along (x, y, z) = (0.58, 0.58, 0.57). The largest shear coefficient of any cut is 4.6 pC/N in size, with the field along c, and the shear in the plane normal to the field. The crystal isn't polar, so an equal pressure on all sides gives no polarisation.", "The electrons' and the atoms' parts largely cancel, so e and the figures that follow from it are rough."]}, "run_times": {"this_property": ["r²SCAN DFPT Γ-point phonons, permittivity and Born charges with their ground state (16 atoms, 128 k-points, further k-points of its own for the field's response): 3.6 min on 16 vCPUs (Intel Xeon).", "r²SCAN single point with Berry-phase polarisation, 5 runs (16 atoms, 405 k-points): 16 to 47 s each on 16 vCPUs (Intel Xeon), summing to 3.0 min.", "Together these used 1.8 vCPU-hours."]}}